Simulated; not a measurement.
{"material": "amorphous Hf₉₂Al₈ oxynitride with 27% N", "nominal_atomic_percent": {"Al": 2.93, "Hf": 33.74, "N": 17.1, "O": 46.23}, "how_its_cells_were_made": "The learned potential PET-MAD-S 1.6 cooled 6 melts of about 100 atoms (starting temperature 4100 to 4500 K) at 90 to 290 K/ps, with its pressure corrected to DFT's, to 45% of their starting temperature, and then to 300 K in a few ps. VASP, in r²SCAN+rVV10 without spin, then relaxed each glass's atoms and volume at 0 K. Springs kept the hot anions from pairing. So fast a quench leaves more disorder than a real glass has, and the composition may really crystallise or unmix.", "cell": "Number 6 of 6. One cell's values scatter about the glass's.", "atoms_in_the_cell": {"Al": 3, "Hf": 33, "N": 17, "O": 45}, "structure": {"method": "A learned potential's quench, last relaxed in r²SCAN+rVV10 by our DFT code.", "cubic_cell_side_angstrom": 10.66, "positions_angstrom": {"Al": [[0.06, 5.07, 4.13], [6.92, 5.39, 1.75], [8.86, 1.56, 1.05]], "Hf": [[0.35, 10.24, 0.84], [4.21, 4.94, 8.8], [1.83, 9.52, 8.89], [8.11, 4.23, 9.9], [3.54, 10.17, 2.08], [10.09, 7.48, 8.8], [1.13, 4.79, 9.03], [2.99, 4.19, 5.84], [5.7, 2.33, 10.63], [6.92, 7.46, 7.96], [7.94, 6.98, 4.77], [8.81, 1.81, 5.92], [6.0, 2.27, 7.53], [9.22, 4.7, 6.86], [6.22, 4.3, 5.05], [1.12, 7.27, 5.85], [6.03, 1.28, 2.98], [9.44, 9.71, 3.59], [3.09, 10.39, 5.34], [8.21, 10.65, 8.93], [0.44, 3.97, 1.45], [4.8, 7.85, 10.54], [4.67, 7.06, 5.5], [6.4, 9.97, 5.25], [9.86, 9.64, 6.5], [4.82, 10.15, 8.13], [6.79, 8.54, 2.11], [0.88, 2.03, 7.45], [3.54, 3.33, 2.4], [0.98, 1.62, 4.01], [2.7, 1.84, 10.32], [1.98, 6.67, 0.89], [9.62, 7.26, 1.24]], "N": [[9.53, 0.78, 7.56], [9.66, 6.02, 5.28], [6.61, 6.18, 6.17], [10.32, 3.17, 6.07], [4.64, 1.35, 9.08], [0.44, 8.44, 10.34], [2.38, 3.68, 7.84], [9.96, 0.52, 4.84], [1.4, 0.81, 9.05], [8.66, 8.74, 8.15], [4.38, 1.49, 1.55], [8.23, 8.97, 5.41], [7.54, 3.45, 6.51], [0.64, 8.49, 7.5], [1.82, 1.2, 5.93], [2.11, 10.65, 3.44], [2.87, 6.11, 9.88]], "O": [[6.01, 3.88, 8.89], [1.22, 3.29, 10.33], [2.93, 8.13, 5.22], [8.54, 7.65, 2.95], [7.15, 1.47, 1.35], [1.79, 2.38, 1.82], [4.41, 5.3, 4.56], [5.45, 3.16, 3.4], [5.97, 8.06, 4.11], [3.66, 9.09, 9.53], [4.82, 3.37, 6.33], [6.57, 4.02, 0.75], [3.96, 3.55, 10.59], [3.7, 5.91, 6.99], [5.88, 6.79, 1.41], [2.29, 10.61, 0.55], [3.22, 8.12, 1.42], [5.56, 8.61, 6.72], [0.01, 8.83, 2.19], [8.33, 6.0, 8.59], [8.34, 5.73, 0.72], [6.83, 0.34, 7.41], [1.59, 5.44, 4.99], [5.36, 9.46, 1.13], [0.32, 5.99, 7.59], [5.53, 6.51, 9.14], [0.09, 5.89, 2.48], [7.46, 2.02, 9.44], [3.01, 9.73, 7.28], [0.19, 5.86, 10.63], [8.18, 8.53, 0.64], [2.42, 4.96, 1.83], [7.22, 5.29, 3.5], [2.7, 3.04, 4.17], [9.41, 0.39, 10.5], [10.63, 3.47, 3.36], [9.31, 3.21, 0.72], [4.79, 0.49, 6.23], [4.81, 10.44, 3.8], [9.96, 0.76, 2.23], [9.84, 3.91, 8.75], [6.2, 9.0, 9.25], [0.15, 8.63, 4.87], [6.98, 1.33, 4.84], [7.4, 10.19, 3.16]]}}, "density": {"method": "The volume that VASP's r²SCAN+rVV10 gave after the learned potential's quench.", "known_error": "It was 4% from the measured density (root mean square) in 45 oxide glasses and dense films.", "g_per_cm3": 9.5}, "thermal_conductivity": {"method": "Calculated by the harmonic theory of Allen and Feldman, in r²SCAN+rVV10 without spin, by our plane-wave PAW DFT code. That relaxed the cell's atoms again at its volume, to 0.003 eV/Å, and found its force constants by perturbation theory, at 500 eV and Γ. They were interpolated to 4×4×4 wavevectors, with the long-ranged forces of the Born charges. A mode's diffusivity sums its couplings to the others by the heat flux, and we gave that sum's delta function a Gaussian's standard deviation of 1.2 meV, which is four spacings of the lower half of the modes. The modes have Bose–Einstein statistics, and the structure is frozen at every temperature. Anharmonicity, the long free paths of sound waves, any electrons' heat and a film's interfaces are left out.", "known_error": "It usually reads low, and it failed its check on films. For about 55 bulk oxide glasses at room temperature, it gave a median 0.8 of the measured value, and 0.65 to 1.1 for eight in ten. About a quarter of those were measured as diffusivities, which we multiplied by our own heat capacities. For 19 oxide and nitride films the median was 0.8 too, but that range was 0.5 to 1.6, and it predicted the changes between one laboratory's films no better than assuming none. In–Zn and In–Ga–Zn oxides read 0.45 to 0.75, and no oxide of Hf or Zr could be checked. Other temperatures are nearly unchecked, and the cold values can be much lower still, as Si₃N₄'s was at 100 K.", "cautions": ["Some of these results are doubtful; see the notes after them."], "at_300_k_w_per_m_k": 0.832, "along_x_y_and_z_at_300_k_w_per_m_k": [0.799, 0.797, 0.9], "by_temperature_w_per_m_k": {"100 K": 0.415, "150 K": 0.564, "200 K": 0.681, "250 K": 0.769, "300 K": 0.832, "400 K": 0.913, "500 K": 0.958, "600 K": 0.985}, "notes_on_the_results": {"cautions": ["In this cell, some interpolated modes away from Γ are imaginary, and are left out."]}}, "dielectric_response": {"method": "Perturbation theory in r²SCAN+rVV10 by our DFT code, on a shifted 2×2×2 mesh, with the ions' part from the harmonic modes at Γ. One soft mode can dominate that part in a cell.", "known_error": "These weren't themselves checked against measurements. In 356 oxide cells both constants were a median 2% above those of a method in VASP, whose static constant erred by about 25% against measured oxides. That one was 1.6 to 1.8 times too high for five of nine films with much La or Zr, and only 0.4 to 0.6 of the four highest measured constants, those of Nb₂O₅, SrTa₂O₆, LaLuO₃ and a bismuth borate.", "electronic_dielectric_constant": 5.21, "static_dielectric_constant": 23.9, "mean_born_charges_e": {"Al": 3.13, "Hf": 4.89, "N": -3.19, "O": -2.59}}, "notes_on_the_results": {"remarks": ["2 of the 6 melts showed Bragg peaks at first, and ended amorphous only when cooled again, faster."]}, "run_times": ["r²SCAN+rVV10 relaxation, perturbation theory with a field and Allen–Feldman sums in our DFT code (98 atoms): 727 s on 16 vCPUs (AMD EPYC)."]}